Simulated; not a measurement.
{"formula": "Y5TiN6", "space_group": "C2/m", "property": "relaxed structure and formation energy", "method": {"name": "r²SCAN", "program": "dft", "known_error": "On compounds other than oxides and halides in our tests, it missed measured formation enthalpies by 0.06 eV per atom and volumes by 1.6% on average. Its competing phases and elements may have used any of our builds. Put on one zero, their energies agreed within 0.13 meV per atom in nine of ten, but about one magnetic run in fifty ended in another state."}, "notes": ["A learned potential took the relaxation's first steps, and DFT finished it. No distortion of lower symmetry was looked for, except any that an order of spins or orbitals brings, so the crystal may be unstable against one.", "The hull is built from a list of measured and predicted phases of these elements, in the same method. Most of those were relaxed by a learned potential and then loosely by DFT, which in a few left the potential's cell as it was.", "In our tests the cohesive energies of 22 transition metals missed by 0.4 eV per atom on average, and a compound carries its elements' errors in proportion.", "The states at the Fermi level are averaged over about 0.1 eV.", "A label such as Y1 counts that element's sites, in the structure's order.", "The formation energy is relative to hcp Y (ferromagnetic in r²SCAN, unlike the real metal; the moments lower that metal by about 40 meV per Y atom), ω-Ti (lower in r²SCAN than its usual form) and N₂ molecules.", "Our list of phases has no other structure of this formula, so none was compared."], "structure": {"cell": {"a": 5.856, "b": 10.136, "c": 5.849, "beta": 109.52}, "sites": [["Y", "2a", 0, 0, 0], ["Y", "4g", 0, 0.3352, 0], ["Y", "4h", 0, 0.1668, 0.5], ["Ti", "2d", 0, 0.5, 0.5], ["N", "4i", 0.2657, 0, 0.7388], ["N", "8j", 0.2358, 0.3434, 0.7376]], "relaxed_in": "r²SCAN", "before_relaxation": {"source": "a guess, made by putting other elements into a known structure and scaling its cell", "space_group": "C2/m", "cell": {"a": 5.835, "b": 10.1, "c": 5.834, "beta": 109.48}, "sites": [["Y", "2a", 0, 0, 0], ["Y", "4g", 0, 0.3339, 0], ["Y", "4h", 0, 0.1667, 0.5], ["Ti", "2d", 0, 0.5, 0.5], ["N", "4i", 0.2606, 0, 0.7426], ["N", "8j", 0.2409, 0.3399, 0.7421]]}}, "values": {"formation_energy_eV_per_atom": -1.873, "energy_above_hull_meV_per_atom": 83, "cohesive_energy_eV_per_atom": 6.37, "band_gap_eV": 0.0, "states_at_fermi_level_per_eV_per_atom": 0.15, "unenhanced_sommerfeld_coefficient_mJ_per_K2_per_mol_of_atoms": 0.36, "density_g_per_cm3": 5.85, "volume_Å3_per_atom": 13.63, "magnetic_order": "none", "dimensions_of_bonding": 3, "is_polar": false, "nearest_neighbours_Å": {"Ti–N": 2.25, "Y–N": 2.37}, "neighbours": {"Y1": "6 N (4 at 2.38 and 2 at 2.52 Å), 10 Y (4 at 3.37, 4 at 3.38 and 2 at 3.40 Å) and 2 Ti at 3.38 Å [YN₆ octahedron, angles 84 to 96°]", "Y2": "6 N (2 at 2.37, 2 at 2.38 and 2 at 2.54 Å), 10 Y at 3.34 to 3.40 Å and 2 Ti at 3.37 Å [YN₆ octahedron, angles 84 to 93°]", "Y3": "6 N at 2.40 Å, 9 Y (7 at 3.38 and 2 at 3.39 Å) and 3 Ti at 3.38 Å [YN₆ octahedron, angles 84 to 93°]", "Ti": "6 N (4 at 2.25 and 2 at 2.26 Å) and 12 Y (4 at 3.37 and 8 at 3.38 Å) [TiN₆ octahedron]", "N1": "1 Ti at 2.26 Å and 5 Y (2 at 2.37, 2 at 2.40 and 1 at 2.52 Å)", "N2": "1 Ti at 2.25 Å and 5 Y (2 at 2.38, 2 at 2.40 and 1 at 2.54 Å)"}, "lowest_mixture_of_other_formulas": [{"formula": "YN", "space_group": "Fm-3m", "share_of_atoms": 0.833, "formation_energy_eV_per_atom": -1.959, "structure_is_from": "the Materials Project"}, {"formula": "TiN", "space_group": "Fm-3m", "share_of_atoms": 0.167, "formation_energy_eV_per_atom": -1.943, "structure_is_from": "the Materials Project"}], "energy_above_that_mixture_meV_per_atom": 83}, "notes_on_the_results": {"notes": ["Through their 6 N, Y1 and Y2 each share edges with 10 Y and 2 Ti, and corners with 4 Y (Y–N–Y 174°) and 2 Ti. Through its 6 N, Y3 shares edges with 9 Y and 3 Ti, and corners with 6 Y (Y–N–Y 174°). Through its 6 N, Ti shares edges with 12 Y, and corners with 6 Y.", "No lower state came from starting with parallel spins.", "Its Fermi level lies about 1.1 eV above a gap of about 0.3 eV, with 1 electron between them for every 12 atoms."]}, "run_times": {"relaxation_and_ground_state": ["The learned potential PET-MAD, first guess at the structure, which DFT may not use (12 atoms): 12 s on 4 vCPUs (AMD EPYC).", "r²SCAN single point, 2 runs (12 atoms): 10 s (6×6×6 k-mesh, light settings) and 14 s (4×4×4 k-mesh, spin-polarised) on 4 vCPUs (AMD EPYC).", "r²SCAN single point, 3 runs (12 atoms): from 8 s (6×6×6 k-mesh, spin-polarised, light settings) to 11 s (576 k-points) on 16 vCPUs (AMD EPYC), summing to 27 s.", "r²SCAN relaxation (12 atoms, 294 k-points, 6 steps): 11 s on 16 vCPUs (AMD EPYC).", "r²SCAN single point with band energies (12 atoms, 288 k-points, bands at 402 k-points): 16 s on 16 vCPUs (AMD EPYC).", "Together these used 17 vCPU-minutes."]}}